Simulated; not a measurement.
{"formula": "DyH3", "space_group": "P-3c1", "property": "dielectric response", "method": {"name": "r²SCAN perturbation theory, at 0 K", "program": "our DFT code", "known_error": "In our tests against measurements, in r²SCAN, electronic permittivities were typically 5% off (81 crystals), but no tested crystal had 4f in the core without being an oxide."}, "notes": ["HSE06, or a U, can also open a gap in a crystal that is really a metal, and an insulator's response then doesn't apply to it.", "The remaining notes are on the crystal's structure and ground state.", "Dy is calculated as trivalent, with its 4f electrons held in the core, so their moment and levels are left out. Its PAW file is pslibrary's, regenerated with an added f projector that was set by agreement with VASP."], "caution": "Some of these results are doubtful; see the notes after them.", "structure": {"cell": {"a": 6.312, "c": 6.585}, "sites": [["Dy", "6f", 0.3373, 0, 0.25], ["H", "2a", 0, 0, 0.25], ["H", "4d", "1/3", "2/3", 0.1873], ["H", "12g", 0.0313, 0.3523, 0.9089]], "relaxed_in": "r²SCAN", "starting_structure": "a calculated one from the Materials Project"}, "values": {"static_permittivity": null, "electronic_permittivity": null, "ionic_permittivity": null, "refractive_index": null, "principal_refractive_indices": null, "birefringence": null, "reflectance_below_the_gap": null, "electronic_polarisability_Å3_per_formula_unit": null, "static_permittivity_tensor": null, "electronic_permittivity_tensor": null, "born_charges_e": null, "infrared_active_frequencies_cm-1": null, "permittivity_that_each_adds": null, "other_optical_frequencies_cm-1": null, "highest_polar_longitudinal_frequency_cm-1": null}, "ground_state": {"method": "r²SCAN", "program": "our DFT code", "energy_above_hull_meV_per_atom": 0, "magnetic_order_without_4f_moments": "none"}, "notes_on_the_results": {"notes": ["No permittivity is given. In r²SCAN the crystal has no gap, so it screens a steady field completely.", "The crystal has no gap in r²SCAN, and a separate run found one of 0.22 eV in HSE06.", "The remaining notes are on the crystal's structure and ground state.", "The ground state's bands, in r²SCAN, touch or overlap only slightly, and that functional can close a real gap."]}}